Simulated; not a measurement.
{"formula": "Sc14ZrTi", "space_group": "Amm2", "property": "orbital make-up of the electronic states", "method": {"name": "r²SCAN, with Löwdin's projections of the states", "program": "our DFT code", "known_error": "In our tests on 61 crystals, our DFT code and VASP agreed within 0.05 eV on a centre and 1 point on a share nine times in ten, but another choice of orbitals often changes a share by 10 to 60% of itself, and typically moves a centre by 0.1 eV, or by 0.3 for an early metal's d and 0.7 for a metal's p."}, "notes": ["Our DFT code projects the states on free atoms' orbitals, made orthogonal by Löwdin's method, and our own script averages over energy, so counts and shares are approximate.", "A shell's centre is the mean energy of the middle 80% of its filled states, over all its element's atoms, and its marks are the means around their 10% and 90% points. Its count includes its share of the bonds, so a formally empty shell has one too.", "Energies are from the Fermi level, and states are counted down to −17 eV. A shell may have gaps between its marks, so its centre is a mean and needn't be a level. Weight in a distant band can pull a mark far out, and the centre too.", "Densities of states are of both spins, and are converged to about 5%, except beside narrow peaks and in dips. Those at the Fermi level are averaged over about 0.1 eV, so beside a steep edge they take in its tail.", "The rest of the states lies in shells that aren't named, such as most elements' outer s, or in no orbital, as between the atoms. Most metals' empty p shells aren't projected on, so their neighbours' counts and shares take in part of that weight.", "The d shell of Sc is wide enough to take in part of the neighbours' states, so its weight in the filled states and at the Fermi level can be too high.", "The remaining notes are on the crystal's structure and ground state.", "r²SCAN can give a metal moments that are too large, or that the real one lacks, and can choose the wrong order."], "values": {"filled_shells": {"Sc 3d": {"electrons_per_atom": 1.9, "centre_eV": -0.93, "lower_mark_eV": -2.1, "upper_mark_eV": -0.2}, "Zr 4d": {"electrons_per_atom": 3.3, "centre_eV": -0.99, "lower_mark_eV": -2.1, "upper_mark_eV": -0.3}, "Ti 3d": {"electrons_per_atom": 2.8, "centre_eV": -0.77, "lower_mark_eV": -1.7, "upper_mark_eV": -0.2}}, "states_at_the_fermi_level_per_eV_per_atom": 0.88, "mean_states_per_eV_per_atom_in_ranges_from_the_fermi_level": {"−1.5 to 0 eV": 1.27, "−0.3 to 0 eV": 1.04, "0 to 0.3 eV": 0.88, "0 to 1.5 eV": 1.58}, "shares_at_the_fermi_level_percent": {"Sc 3d": 72, "Ti 3d": 8, "Zr 4d": 6, "the rest": 14}, "states_at_the_fermi_level_per_eV_per_atom_of_its_element": {"Sc 3d": 0.73, "Zr 4d": 0.85, "Ti 3d": 1.14}}, "structure": {"cell": {"a": 10.481, "b": 6.529, "c": 11.369}, "sites": [["Sc", "2a", 0, 0, 0], ["Sc", "2a", 0, 0, 0.5003], ["Sc", "4c", 0.2536, 0, 0.1652], ["Sc", "4c", 0.258, 0, 0.6634], ["Sc", "4d", 0, 0.2493, 0.7501], ["Sc", "4e", 0.5, 0.247, 0.2511], ["Sc", "8f", 0.2587, 0.248, 0.4184], ["Zr", "2b", 0.5, 0, 0.0016], ["Ti", "2b", 0.5, 0, 0.4987]], "relaxed_in": "r²SCAN", "starting_structure": "a calculated one from the Alexandria database"}, "ground_state": {"method": "r²SCAN", "program": "our DFT code", "energy_above_hull_meV_per_atom": 25, "magnetic_order": "ferrimagnetic"}, "notes_on_the_results": {"notes": ["Within 1.5 eV of the Fermi level the density of states, per eV and atom and averaged over about 0.1 eV, is highest (2.33) at +1.45 eV. Within 1.5 eV of the Fermi level it is lowest (0.83) at the lower end of that range."]}, "run_times": {"this_property": ["Our DFT code, r²SCAN single point with density of states (16 atoms, 196 k-points, 1,008-point k-mesh for the density of states, spin-polarised): 4.6 min on 16 vCPUs (AMD EPYC)."]}}